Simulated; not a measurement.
{"formula": "Y6Te3Se2S", "space_group": "C2/m", "property": "optical response and colour of a metal", "method": {"name": "r²SCAN+rVV10", "program": "dft", "known_error": "In our tests on 21 metals, its reflectance near 633 nm missed the measured one by 4 percentage points in the median, but by 19 to 28 in copper, TiN and AuAl₂, and in an earlier test by 38 in VN."}, "notes": ["The spectrum is that of independent particles, without local fields or spin–orbit coupling. The free electrons' damping isn't calculated, but taken as 0.1 eV. The transitions between bands are smeared by 0.1 eV, and their lifetimes, which would smooth peaks and dips, are left out.", "A reflectance is a flat surface's at normal incidence, and the colour is that of its mirror reflection in daylight. They and ε are means over polarisations. The film is free-standing and has that mean ε, and the sunlight is AM1.5G. The sphere is far smaller than the wavelength, and a value for a range is a mean over photon energy. The dip is the lowest clear local minimum from 390 to 750 nm, and its place is only rough.", "The lowest plasmon is taken as the first energy at which ε₁ rises through zero with an ε₂ under 2, or under 5 if that zero is sharp. The strongest peak of energy loss can lie far higher. Over 8 eV ε₁ often grazes zero, so the plasmon can be many eV wide, and another zero could have counted. Its energy hasn't been tested against measurement."], "values": {"unscreened_plasma_energy_of_free_electrons_eV": 2.61, "least_unscreened_plasma_energy_over_polarisations_eV": 1.36, "polarisation_of_plasmon_and_onset": "in the direction in which the crystal conducts best", "lowest_plasmon_eV": 16.51, "interband_onset_eV": null, "reflectance_percent": {"450 nm": 22, "550 nm": 41, "633 nm": 52, "650 nm": 54}, "permittivity_at_633_nm": {"ε1": -3.8, "ε2": 10}, "dip_in_reflectance": {"wavelength_nm": 410, "reflectance_percent": 17}, "interband_ε2": {"0.5 eV": 43, "0.75 eV": 22, "1 eV": 24, "1.25 eV": 17, "1.5 eV": 15, "2 eV": 9.3, "3 eV": 3.3, "5 eV": 7.6}, "plasmonic_quality_−ε1/ε2_at_633_nm": 0.38, "colour_CIELAB": {"L*": 70, "a*": 4, "b*": 26, "C*": 27}, "sunlight_absorbed_by_an_opaque_piece_percent": 50, "daylight_through_a_10_nm_film_percent": 51, "width_of_hyperbolic_range_eV": 0.0, "absorption_of_a_small_sphere_in_water_um2_per_um3": {"400 to 700 nm": 29, "700 to 1350 nm": 7.2}, "mean_interband_ε2_from_800_to_2500_nm": 22}, "structure": {"cell": {"a": 7.178, "b": 12.472, "c": 7.317, "beta": 109.07}, "sites": [["Y", "4i", 0.2582, 0, 0.7151], ["Y", "8j", 0.2259, 0.3431, 0.7096], ["Te", "2a", 0, 0, 0], ["Te", "4g", 0, 0.3279, 0], ["Se", "4h", 0, 0.1657, 0.5], ["S", "2d", 0, 0.5, 0.5]], "relaxed_in": "r²SCAN+rVV10", "starting_structure": "a calculated one from the Alexandria database"}, "ground_state": {"method": "r²SCAN+rVV10", "program": "dft", "energy_above_hull_meV_per_atom": 35, "magnetic_order": "none"}, "notes_on_the_results": {"notes": ["The free electrons' plasma energy is 2.61 eV (3.2 along a, 2.8 along b and 1.4 perpendicular to the ab plane). The plasmon is given for light polarised in the direction in which the crystal conducts best. That polarisation's ε₁ first rises through zero at 2.40 eV, but with an ε₂ of 3.9 that is too damped to count as a plasmon. With such a loss a zero counts only if its width is under a fifth of its energy, and this one's width is 1.32 eV. The lowest zero that is sharp, or has little loss, is the plasmon at 16.51 eV.", "Up to 8 eV, the mean ε₂ of the transitions between bands has a local peak of 8.0 at 6.1 eV. For light polarised in the direction in which the crystal conducts best, the ε₂ of the transitions between bands is already over 1 at 0.3 eV, the lowest energy that is looked at, so no onset is given. A clear window, in which it stays under 1 just above the plasmon, is looked for only where the plasmon lies under 5 eV.", "At 633 nm, depending on the polarisation, the reflectance runs from 50 to 58%, a contrast of 8 points.", "Between 0.5 and 5 eV, a small sphere of it in water absorbs with its most prominent peak at 2.31 eV, where its cross-section for each volume is 36 μm² per μm³ and ε is −0.93 + 4.1i for the polarisation that absorbs most. The sphere's plasmon needs ε₁ near −3.5 and a small ε₂.", "From 0.3 eV, the lowest energy that is looked at, to 1.73 eV, ε₁ is negative for one polarisation and positive for another, and that is the widest of several such stretches. But to count as hyperbolic it has to be larger in size than ε₂ in both, and no such range is 0.05 eV wide. Within that stretch it comes nearest at 1.32 eV, where ε is −14 + 14i at 3° from a and 23 + 16i nearly perpendicular to the ab plane."]}, "run_times": {"this_property": ["r²SCAN+rVV10 single point with independent-particle optics (12 atoms, 200 k-points, 100-point k-mesh for the optics, 193 bands, k·p interpolation between the k-points): 64 s on 16 vCPUs (AMD EPYC)."]}}